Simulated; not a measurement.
{"formula": "Fe3Al2Si4", "space_group": "Cmcm", "property": "relaxed structure and ground state", "method": {"name": "r²SCANh", "program": "dft", "in_general": "The crystal is relaxed with density functional theory in a plane-wave PAW code, using r²SCANh, a hybrid of r²SCAN with a tenth of exact exchange, with spin. DFT starts from a learned potential's guess (PET-MAD or PET-OMat) where that lies near the starting structure, and from the starting structure too where the guess goes far. A few collinear magnetic orders are tried wherever a moment survives, and the relaxation keeps the starting symmetry unless such an order lowers it. All this is at 0 K, for perfectly ordered crystals, without zero-point energy, spin–orbit coupling, a Hubbard U or long-range dispersion forces. Here r²SCAN relaxes each crystal first and searches its magnetic orders. r²SCANh then relaxes it again on a coarser k-mesh, and its energy is corrected to the usual mesh by the change that r²SCAN shows between the two. That leaves an error of about 2 meV per atom in an insulator, and up to 20 in a metal. Where both functionals give a crystal no moments and a gap of over 0.15 eV, and r²SCAN shows that the coarser mesh displaces its structure, that is corrected in the same way."}, "notes": ["r²SCANh began from r²SCAN's result, and ran on a coarser k-mesh. Its energy is corrected to the usual mesh by the change that r²SCAN shows between the two, which in a metal leaves it uncertain by 5 to 20 meV per atom."], "structure": {"cell": {"a": 3.602, "b": 12.08, "c": 9.939}, "sites": [["Fe", "4c", 0, 0.1465, 0.25], ["Fe", "8f", 0, 0.3496, 0.1258], ["Al", "8f", 0, 0.4429, 0.6094], ["Si", "4c", 0, 0.7581, 0.25], ["Si", "4c", 0, 0.9533, 0.25], ["Si", "8f", 0, 0.1811, 0.0135]], "relaxed_in": "r²SCANh", "starting_structure": "a measured one from the Crystallography Open Database", "before_relaxation": {"space_group": "Cmcm", "cell": {"a": 3.669, "b": 12.385, "c": 10.147}, "sites": [["Fe", "4c", 0, 0.1472, 0.25], ["Fe", "8f", 0, 0.351, 0.1254], ["Al", "8f", 0, 0.4425, 0.6086], ["Si", "4c", 0, 0.7604, 0.25], ["Si", "4c", 0, 0.9552, 0.25], ["Si", "8f", 0, 0.1809, 0.015]]}}, "values": {"volume_Å3_per_atom": 12.01, "density_g_per_cm3": 5.13, "formation_energy_eV_per_atom": -0.104, "band_gap_eV": 0.0, "magnetic_order": "none"}, "measured": ["Measured at 293 K: a = 3.669 Å, b = 12.385 Å and c = 10.147 Å (Yanson et al., Acta Crystallographica C, 1996; COD 2005762). The relaxed volume is 6.2% smaller. In the measured cell, the relaxed fractional coordinates put every atom within 0.03 Å of its measured place."], "notes_on_the_results": {"notes": ["Relaxed Fe₃Al₂Si₄: space group Cmcm, 18 atoms in the primitive cell, 12.01 Å³ per atom, 5.13 g/cm³", "Neighbours: Fe1 has 5 Si (2 at 2.25, 1 at 2.33 and 2 at 2.39 Å), 4 Al at 2.52 Å and 2 Fe at 2.75 Å. Fe2 has 7 Si at 2.30 to 2.52 Å, 2 Fe at 2.47 and 2.75 Å and 2 Al at 2.51 and 2.60 Å. Al has 4 Fe (1 at 2.51, 2 at 2.52 and 1 at 2.60 Å), 5 Si (2 at 2.53, 2 at 2.60 and 1 at 2.80 Å) and 2 Al at 2.58 and 2.79 Å. Si1 has 6 Fe (2 at 2.25 and 4 at 2.45 Å), 3 Si (1 at 2.36 and 2 at 2.72 Å) and 2 Al at 2.80 Å. Si2 has 5 Fe (1 at 2.33 and 4 at 2.52 Å), 1 Si at 2.36 Å and 4 Al at 2.60 Å. Si3 has 4 Fe (2 at 2.30, 1 at 2.32 and 1 at 2.39 Å), 3 Si (2 at 2.47 and 1 at 2.72 Å) and 2 Al at 2.53 Å.", "Formation energy: −0.104 eV per atom, from ferromagnetic bcc Fe (space group Im-3m), fcc Al (space group Fm-3m) and Si (space group Fd-3m).", "Magnetism: no moments. No lower state with moments came from a search in r²SCAN, or from a start with high spins in r²SCANh.", "r²SCAN had relaxed the crystal to 12.18 Å³ per atom.", "Band gap (r²SCANh): none, so it is a metal."]}, "run_times": {"this_calculation": ["r²SCAN single point, 5 runs (18 atoms): from 7 s (81 k-points) to 21 s (81 k-points, spin-polarised) on 4 vCPUs, summing to 60 s.", "r²SCAN single point, 16 runs: from 9 s to 53 s (both of those: 18 atoms, 180 k-points, spin-polarised, light settings) on 16 vCPUs, summing to 4.9 min.", "r²SCAN relaxation, 5 runs (18 atoms, 180 k-points): from 15 s (7 steps) to 54 s (spin-polarised, 8 steps) on 16 vCPUs (AMD EPYC), summing to 2.9 min.", "r²SCAN single point, 3 runs (18 atoms, 144 k-points, spin-polarised, light settings): 34 s to 2.1 min each on 16 vCPUs (AMD EPYC), summing to 4.3 min.", "r²SCANh single point, 3 runs (18 atoms, 81 k-points): from 93 s to 19 min (spin-polarised) on 16 vCPUs, summing to 30 min.", "r²SCANh relaxation, 3 runs (18 atoms, 81 k-points, 5 steps): from 8.4 min to 32 min (spin-polarised) on 16 vCPUs (Intel Xeon), summing to 71 min.", "Together these used 30 vCPU-hours."]}}